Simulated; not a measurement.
{"formula": "SrGdAuTe2Se", "space_group": "Cmcm", "property": "Mössbauer parameters", "of": {"nucleus": "197Au"}, "method": {"name": "r²SCAN+rVV10", "program": "dft", "known_error": "Those of linear gold(I) were 11 to 38% too small, and those of square-planar gold(III) up to 1.9 mm/s off, most of all where the measured one is near zero. These runs use the DFT code's usual PAW data, as the ground state did."}, "notes": ["The hyperfine field rests on the calculated magnetic order, leaves out its orbital and dipolar parts, which can be as large, and isn't given as a value. It has hardly been tested at this nucleus, and may be several times off.", "Spin–orbit coupling is left out, which can move the gradients at and beside Gd, Au and Te. In our tests it moved some heavy elements' by next to nothing, and Bi's in Bi₂Se₃ by over half.", "The gradients are those of the magnetic state, whose order, uneven filling of the orbitals or slight distortion can give a site a gradient or an asymmetry that the structure's symmetry forbids.", "The remaining notes are on the crystal's structure and ground state.", "Without spin–orbit coupling, a narrow gap in r²SCAN+rVV10 of a compound of Sb, Te, Hg or Tl can be too wide as well as too narrow.", "With spin–orbit coupling a gap in r²SCAN+rVV10 is usually too narrow, so it needn't be nearer the real one than the gap without.", "r²SCAN+rVV10 can choose the wrong magnetic order, or give one to a crystal that really has none."], "caution": "The crystal's structure or ground state is in some doubt; see the notes after the results.", "structure": {"cell": {"a": 4.339, "b": 14.531, "c": 10.819}, "sites": [["Sr", "4c", 0, 0.2613, 0.25], ["Gd", "4a", 0, 0, 0], ["Au", "4c", 0, 0.5262, 0.25], ["Te", "8f", 0, 0.3516, 0.5574], ["Se", "4c", 0, 0.9182, 0.25]], "relaxed_in": "r²SCAN+rVV10", "starting_structure": "a calculated one from the Open Quantum Materials Database"}, "values": {"sites": {"Au": {"isomer_shift_mm_per_s": null, "quadrupole_splitting_mm_per_s": -0.68, "Vzz_1e21_V_per_m2": -5.96, "asymmetry": 0.65, "Vzz_axis": "along c", "contact_hyperfine_field_T": null}}}, "ground_state": {"method": "r²SCAN+rVV10", "program": "dft", "energy_above_hull_meV_per_atom": 54, "magnetic_order": "antiferromagnetic", "kind_of_order_is_decided_in_this_method": false}, "notes_on_the_results": {"notes": ["The parameters are for atoms at rest. Velocities are for the γ ray of 77.3 keV. The splitting has the sign of eQVzz, for the ground level's tabulated quadrupole moment Q of +547 mb (Stone, IAEA, INDC(NDS)-0833, 2021).", "At Au the isomer shift comes out as −0.89 mm/s.", "At Au the calculation gives a contact hyperfine field of zero.", "By Löwdin's projections in the DFT code, Au's d orbitals hold 9.75 electrons, and dxy + dx²−y² − (dxz + dyz)/2 − dz² is +0.02, with z along the axis of Vzz. These counts move charge from anions to cations, so they compare only between sites with like neighbours, and to about 0.03 electron. A positive imbalance makes Vzz more positive, but uneven p orbitals, which aren't counted, often outweigh it.", "The isomer shift is against a source in Pt, from the density at the nucleus by a straight line that is fitted to the measured shifts of 12 sites. It misses those by nearly a fifth of their range, so the shift isn't given as a value.", "The remaining notes are on the crystal's structure and ground state.", "The magnetic order is undecided, since the lowest states are too close to rank with confidence.", "The gap depends on the order: in r²SCAN+rVV10 and on the same k-points, another state, with a net moment of 7.0 μB per formula unit, has a gap that is 0.20 eV narrower."]}, "run_times": {"this_property": ["r²SCAN+rVV10 single point with electric field gradients (12 atoms, 120 k-points, spin-polarised): 2.4 min on 4 vCPUs (Intel Xeon).", "r²SCAN+rVV10 single point (12 atoms, 120 k-points, spin-polarised): 1.8 min on 16 vCPUs (Intel Xeon).", "Together these used 38 vCPU-minutes."]}}